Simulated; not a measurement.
{"formula": "La3Ag4Si4", "space_group": "Immm", "property": "orbital make-up of the electronic states", "method": {"name": "r²SCAN, with Löwdin's projections of the states", "program": "our DFT code", "known_error": "In our tests on 61 crystals, our DFT code and VASP agreed within 0.05 eV on a centre and 1 point on a share nine times in ten, but another choice of orbitals often changes a share by 10 to 60% of itself, and typically moves a centre by 0.1 eV, or by 0.3 for an early metal's d and 0.7 for a metal's p."}, "notes": ["Our DFT code projects the states on free atoms' orbitals, made orthogonal by Löwdin's method, and our own script averages over energy, so counts and shares are approximate.", "A shell's centre is the mean energy of the middle 80% of its filled states, over all its element's atoms, and its marks are the means around their 10% and 90% points. Its count includes its share of the bonds, so a formally empty shell has one too.", "Energies are from the Fermi level, and states are counted down to −12 eV, or −17 for La 5d and Si 3p. A shell may have gaps between its marks, so its centre is a mean and needn't be a level. Weight in a distant band can pull a mark far out, and the centre too.", "Densities of states are of both spins, and are converged to about 5%, except beside narrow peaks and in dips. Those at the Fermi level are averaged over about 0.1 eV, so beside a steep edge they take in its tail.", "The rest of the states lies in shells that aren't named, such as most elements' outer s, or in no orbital, as between the atoms. Most metals' empty p shells aren't projected on, so their neighbours' counts and shares take in part of that weight.", "The d shell of La is wide enough to take in part of the neighbours' states, so its weight in the filled states and at the Fermi level can be too high.", "The f shell of La is empty in the free atom, so its count is mixed in from other states, and its weight in the filled states and at the Fermi level depends much on the projection."], "structure": {"cell": {"a": 4.323, "b": 4.347, "c": 25.728}, "sites": [["La", "2a", 0, 0, 0], ["La", "4j", 0.5, 0, 0.3507], ["Ag", "4i", 0, 0, 0.2501], ["Ag", "4j", 0.5, 0, 0.0948], ["Si", "4i", 0, 0, 0.4537], ["Si", "4j", 0.5, 0, 0.1916]], "relaxed_in": "r²SCAN", "starting_structure": "a calculated one, made by putting other elements into a structure from the Materials Project or the Crystallography Open Database and relaxing it with the learned potential PET-OMat"}, "values": {"filled_shells": {"La 5d": {"electrons_per_atom": 2.2, "centre_eV": -2.19, "lower_mark_eV": -6.9, "upper_mark_eV": -0.3}, "La 4f": {"electrons_per_atom": 0.2, "centre_eV": -1.7, "lower_mark_eV": -5.7, "upper_mark_eV": -0.2}, "Ag 4d": {"electrons_per_atom": 9.7, "centre_eV": -5.34, "lower_mark_eV": -6.1, "upper_mark_eV": -4.1}, "Si 3p": {"electrons_per_atom": 3.2, "centre_eV": -2.42, "lower_mark_eV": -5.9, "upper_mark_eV": -0.5}}, "states_at_the_fermi_level_per_eV_per_atom": 0.42, "mean_states_per_eV_per_atom_in_ranges_from_the_fermi_level": {"−1.5 to 0 eV": 0.61, "−0.3 to 0 eV": 0.55, "0 to 0.3 eV": 0.28, "0 to 1.5 eV": 0.33}, "shares_at_the_fermi_level_percent": {"La 5d": 46, "Si 3p": 32, "Ag 4d": 7, "La 4f": 4, "the rest": 11}, "states_at_the_fermi_level_per_eV_per_atom_of_its_element": {"La 5d": 0.71, "La 4f": 0.069, "Ag 4d": 0.077, "Si 3p": 0.37}}, "ground_state": {"method": "r²SCAN", "program": "our DFT code", "energy_above_hull_meV_per_atom": 29, "magnetic_order": "none"}, "notes_on_the_results": {"notes": ["Within 1.5 eV of the Fermi level the density of states, per eV and atom and averaged over about 0.1 eV, is highest (0.75) at −1.45 eV. It stays above half of that from −2.03 to +0.03 eV, which reaches beyond those 1.5 eV. Within 1.5 eV of the Fermi level it is lowest (0.23) at +1.45 eV."]}, "run_times": {"this_property": ["Our DFT code, r²SCAN single point with density of states (11 atoms, 8×8×8 k-mesh, 16×16×16 k-mesh for the density of states): 64 s on 16 vCPUs (AMD EPYC)."]}}